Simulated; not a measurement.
{"formula": "K4Au2BiSb", "space_group": "Amm2", "property": "band gap under pressure", "method": {"name": "r²SCAN+rVV10, from cells of slightly less and more volume with the shape and atoms relaxed, at 0 K", "program": "dft", "known_error": "In our tests of r²SCAN on nine mostly stiff crystals without moments, the gap's dE/d ln V was on average 1.0 eV from the measured one and its dE/dP 7 meV per GPa, though a soft crystal's error per GPa can be many times that."}, "notes": ["The slopes leave out spin–orbit coupling, which can change them.", "The remaining notes are on the crystal's structure and ground state.", "With spin–orbit coupling a gap in r²SCAN+rVV10 is usually too narrow, so it needn't be nearer the real one than the gap without."], "caution": "Some of these results are doubtful; see the notes after them.", "values": {"gap_slope_with_pressure_meV_per_GPa": 4.8, "gap_slope_with_log_volume_eV": -0.09, "least_direct_gap_slope_with_log_volume_eV": 0.05, "hydrostatic_bulk_modulus_GPa": 18.8}, "structure": {"cell": {"a": 6.516, "b": 10.476, "c": 7.861}, "sites": [["K", "4d", 0, 0.1686, 0], ["K", "4e", 0.5, 0.1719, 0.3448], ["Au", "4c", 0.2547, 0, 0.6789], ["Bi", "2a", 0, 0, 0.4013], ["Sb", "2b", 0.5, 0, 0.9493]], "relaxed_in": "r²SCAN+rVV10", "starting_structure": "a calculated one from the Open Quantum Materials Database"}, "ground_state": {"method": "r²SCAN+rVV10", "program": "dft", "energy_above_hull_meV_per_atom": 1, "band_gap_eV": 1.2, "band_gap_with_spin_orbit_eV": 1.07, "magnetic_order": "none"}, "notes_on_the_results": {"notes": ["With 2% less and more volume (steps of 0.02 in ln V), and the shape and atoms relaxed, the pressure changes by +0.40 and −0.36 GPa, which is a bulk modulus of 18.8 GPa. Each 1% of volume changes a by 0.58%, b by 0.38% and c by 0.04%.", "The r²SCAN+rVV10 gap changes by +2 meV when squeezed and by −2 meV when stretched, so dE/d ln V is −0.09 eV and dE/dP is 4.8 meV per GPa.", "The least direct gap changes by −2 meV when squeezed and by 0 meV when stretched, so its dE/d ln V is 0.05 eV and its dE/dP is −2.8 meV per GPa. The two sides differ, so that slope is rough.", "A slope of under 1 eV in the volume is within the method's error, so even its sign is unsure.", "The remaining notes are on the crystal's structure and ground state.", "Spin–orbit coupling narrows the gap in r²SCAN+rVV10 little, if at all. In our tests on such compounds of Pb, Bi or Po, that gap was typically 20 to 30% narrower than HSE06's, which may itself be too wide."]}, "run_times": {"this_property": ["r²SCAN+rVV10 relaxation in a fixed cell, 6 runs (8 atoms, 144 k-points): from 8 s (3 steps) to 26 s (4 steps) on 16 vCPUs, summing to 1.8 min.", "r²SCAN+rVV10 single point with band energies, 3 runs (8 atoms, 36 k-points, bands at 39 k-points): 14 to 19 s each on 4 vCPUs (Intel Xeon), summing to 51 s.", "Together these used 32 vCPU-minutes."]}}